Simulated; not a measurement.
{"title": "Selective deposition: binding and first reactions of RuO₄ [ruthenium tetroxide] on Si(100)-(2×1), with one NH₂ and one H on each dimer, and every NH₂ on the same side of the row", "notation": "A star marks what is bound to the surface. ·H marks a molecule or ligand that has taken up a hydrogen.", "series": [{"series": "Selective deposition: RuO₄ [ruthenium tetroxide] on each surface", "what_changes": "the surface"}, {"series": "Selective deposition: each precursor on Si(100)-(2×1), with one NH₂ and one H on each dimer, and every NH₂ on the same side of the row", "what_changes": "the precursor"}], "method": {"slab": "The slab was cut from the bulk crystal, with 7 atomic layers and an H-capped back. The lowest 2 layers and their H are held. The top's arrangement is the lowest in DFT of several that annealing with the learned potential PET-MAD-S proposed. For this record DFT relaxed all but the 32 held atoms of the slab's 88 (Si₅₆N₄H₂₈), in a periodic cell of 10.87 by 10.87 Å at 90° (1.18 nm²) that is 27.5 Å high.", "dft": "Plane-wave PAW DFT, with a cutoff of 540 eV (around which the plane waves fade out), a 2×2 mesh of k-points shifted from Γ by 0.5 and 0.5 of a step, Gaussian smearing of 0.01 eV and a dipole correction. Each gas is one molecule in a box, at the same cutoff. Structures were converged on r²SCAN+rVV10's own forces, to 0.03 eV/Å unless a doubt says otherwise, by our optimiser, in which a learned potential only chooses the next point. Each energy is then a single point with a search for lower electronic states, magnetic ones included. The values in HSE06-D3(BJ), optB88-vdW and rev-vdW-DF2 are such single points on r²SCAN+rVV10's structures, and not those methods' own minima or saddles. ωB97M-V was run only where r²SCAN+rVV10 gives the slab a gap of over 1.2 eV in all the states concerned.", "search_for_poses": "Poses of the whole molecule were proposed by the learned potential PET-MAD-S 1.6.0 and another learned potential, from 208 starts and by brief heating. DFT relaxed 10 of the lowest. The bound state is the lowest that stayed whole, of those and of the reactions' own starts, and a lower one may exist.", "search_for_reactions": "The sorts of reaction were chosen by rule, from the molecule's groups and the face's sites. Each was searched with the potential PET-MAD (PET-MAD-S 1.6, learned from r²SCAN without spin), with D3(BJ) added, from many docked starts at a few sites of each kind and from the lowest poses, by climbing from half-made bonds and by driving them. A second search with a learned potential proposed further paths. DFT followed the likeliest paths of the likeliest sorts, going by their tops and by how firmly their products are held. A product is its own path's, and a lower one may lie at another site. A saddle has a negative curvature in DFT, and was followed down on both sides. No barrier was searched for between the gas, the bound state and a path's own start. A lower path, or another reaction altogether, may exist.", "warnings": "The optimiser's points go through the program's interface for dynamics, which can warn of a trajectory's energy whenever the search jumps to an unrelated structure. A real change of electronic state at a given structure shows against its single point, and is then listed as a doubt.", "states": "All of these are r²SCAN+rVV10's, unless a key names another method. An atom's number is its place in the cell, and a bonded neighbour is any atom within about 1.3 times the sum of the covalent radii, which at a saddle can be a mere contact. Energies count from the surface before the step, with any arriving gas far away. An imaginary wavenumber is from DFT's curvature along a direction that the optimiser's model gave, so its size is a lower limit. Bader's charges are left out where their basins were doubtful, and on a slab with covalent bonds between like atoms, where their signs can mislead. Löwdin's are on another scale, and are too positive by the electrons that their orbitals miss, as their mean shows. Atoms' moments are Hirshfeld's. A slab's gap and edges are those of the whole thin slab at its k-points, surface states and underside included, so they aren't the material's own. Those points omit Γ, so they can overstate even the slab's gap, and serve only to compare states. Where a molecule has no bound empty level, its LUMO is a state of its box. The dipole is the whole cell's, and is positive where its positive end is on top. Lists of vibrations hold the other atoms still, and so can give a smaller imaginary one. Positions are those of the molecule and the atoms that hold it, with the vacuum along +z."}, "known_errors": ["This method's transition states missed our check against measurements: r²SCAN+rVV10 put 18 of 19, mostly of small molecules on silicon and metals, lower against the gas than experiments do, and was off by 0.38 eV on average (76% of their mean size, or 3.7 decades in a rate at 250 °C), and rev-vdW-DF2 by 0.30 eV (59%). A second check judged r²SCAN+rVV10's mean errors by pass marks that we fixed beforehand. Its measurements are mostly of small molecules, and its desorptions mostly of weakly bound ones, near 200 K. The 55 free-energy barriers to desorption from metals were 22% off, mostly too high, which passes, but is no better than guessing one value for all (rev-vdW-DF2 was 30% off, mostly too low, and misses). Without Au and Ag r²SCAN+rVV10's error is 32%, which would miss. The 31 on bare oxides and graphite were 18% off, which passes (rev-vdW-DF2 was 29% off, and misses). The 20 prefactors of desorption were 1.5 decades off, mostly too high, which only just passes, but is no better than guessing one value for all. The 16 free-energy barriers to a first reaction on metals were 26% off, mostly too low, which misses (rev-vdW-DF2 was 26% off, mostly too low, and misses). The 14 free-energy barriers to a layer's decomposition on metals were 51% off, mostly too high, which misses, and is no better than guessing one value for all (rev-vdW-DF2 was 50% off, and misses). The worst was four times too high, in a perfect layer that left its fragments no free site, and 3 more layers gave no value. The 10 chances that a precursor reacts at a collision were 4.2 decades off, too high in 8, which misses, and is no better than guessing one value for all (rev-vdW-DF2 was 4.0 decades off, too high in 8, and misses). About half of those references are our estimates from the dose that saturates a face, whereas the calculation is for its best site. The 12 chances that H₂ or CH₄ reacts at a collision with a metal were 1.6 decades off, too high in 12, which passes (rev-vdW-DF2 was 1.0 decades off, too high in 10, and passes). The 43 full layers' densities were 27% off, which misses. On metals the outcome was right for 42 of 43 molecules that react on heating, and 18 of 27 that leave whole, which misses. Another 5 of its slowest cases hadn't ended. No rate was checked for a precursor of Mo, Ru or Hf, on a native oxide, or for any precursor on a layer.", "In r²SCAN+rVV10, 39 bound states moved by 0.02 eV on average (1% of the binding), and by 0.2 eV at most. The tops of 34 fastest reactions moved by 0.11 eV (11% of the barrier): four were lower by 0.1 to 0.5 eV, and three were higher, the worst by 0.8 and 1.2 eV. Once a slower reaction's top fell by 0.5 eV, which made it the fastest. Both searches share their potentials and their rules for sites, so they can miss the same path.", "Outside the rates, energies are electronic ones, extrapolated to no smearing, with no zero-point, thermal or entropy terms and no spin–orbit coupling. They hold for this slab and coverage, and the slab's size wasn't varied for this case.", "The face is one ideal slab, without steps, defects or impurities other than any that its description names, and it carries one such molecule in each cell.", "These are calculated steps on ideal slabs, and no forecast of whether or where a film grows, even where the methods agree. A rule that we built on such steps called 22 of 50 published cases of selective deposition rightly (44%), where always saying “no selectivity” gets 25."], "doubts": ["Some of these results are doubtful; see the notes after them."], "binding": {"value": {"quantity": "adsorption energy, which is negative where it binds. With its sign turned it's the barrier to desorption, if none lies in the way of adsorption", "eV": {"r²SCAN+rVV10": -0.7, "HSE06-D3(BJ)": -0.63, "optB88-vdW": -0.8, "rev-vdW-DF2": -0.67}, "agreement": "The slab's 4 methods with dispersion agree on the sign, and span 0.17 eV, or 24% of r²SCAN+rVV10's value."}, "relaxed_poses_above_the_lowest_in_r²SCAN+rVV10_eV": "0.00 (it reacted), 0.72 (it reacted), 1.94 (it reacted), 1.94 (it reacted), 4.70 (it reacted), 4.85 (it reacted), 5.03 (it reacted), 5.18 (it reacted), 5.19 (it reacted), 5.45 (it reacted). These are the relaxations' own energies, before any search for a lower magnetic state.", "held_by": "2 hydrogen bonds between its O and the face's H", "shortest_distances_Å": {"its O to the face's H": 2.18}, "states": {"the surface alone": {"bonded_neighbours_Å": {"H77": "N76 1.01", "H85": "N83 1.01"}, "loewdin_charges_e": {"H77": 0.33, "H85": 0.33, "mean of all atoms": 0.04}, "gap_eV": {"r²SCAN+rVV10": 1.51, "HSE06-D3(BJ)": 1.96}, "band_edges_from_the_vacuum_eV": {"r²SCAN+rVV10": {"highest_filled": -4.52, "lowest_empty": -3.01}, "HSE06-D3(BJ)": {"highest_filled": -4.82, "lowest_empty": -2.86}}, "dipole_e_Å": 0.43}, "the free molecule": {"bonded_neighbours_Å": {"Ru89": "O93 1.68, O90 1.68, O92 1.68, O91 1.68", "O91": "Ru89 1.68", "O93": "Ru89 1.68"}, "loewdin_charges_e": {"Ru89": 1.99, "O91": -0.44, "O93": -0.44, "mean of all atoms": 0.05}, "homo_lumo_gap_eV": {"r²SCAN+rVV10": 3.5, "HSE06-D3(BJ)": 4.49}}, "the bound molecule": {"bonded_neighbours_Å": {"H77": "N76 1.01", "H85": "N83 1.02", "Ru89": "O92 1.69, O91 1.71, O93 1.71, O90 1.71", "O91": "Ru89 1.71", "O93": "Ru89 1.71"}, "loewdin_charges_e": {"H77": 0.33, "H85": 0.33, "Ru89": 1.92, "O91": -0.54, "O93": -0.54, "mean of all atoms": 0.04}, "moments_muB": {"cell": 0.94, "Ru89": 0.24}, "gap_eV": {"r²SCAN+rVV10": 0.0, "HSE06-D3(BJ)": 0.0}, "dipole_e_Å": -0.18}}, "vibrations": {"method": "r²SCAN+rVV10, harmonic, with imaginary wavenumbers written as negative", "moving_atoms": "HO4Ru", "zero_point_energy_less_the_reactants_eV": -0.01, "wavenumbers_per_cm": [3393, 1187, 957, 926, 902, 868, 510, 335, 326, 302, 296, 220, 106, 82, 52, 43, 33, 31]}, "positions_Å": "N76 5.68 -2.75 16.64; H77 5.17 -1.90 16.86; N83 8.39 0.02 16.63; H85 7.68 0.71 16.81; Ru89 4.41 1.15 18.46; O90 3.39 2.18 17.55; O91 6.02 1.52 18.03; O92 4.19 1.37 20.13; O93 4.04 -0.46 18.05"}, "notes_on_the_binding": ["HSE06-D3(BJ)'s values are less sure, since the program warned of the bound molecule (gap may close, unstable filling)."], "reactions": [{"sort": "addition of the face's Si–H to its oxo ligand", "equation": "Si–H* + RuO₄ → Si–(RuO₄·H)*", "reacting_bonds": {"where_the_path's_search_began": "at a SiH bonded to three Si, with that group's own hydrogen", "bonds_to_form": ["H80–O91", "O90–Si52"], "bonds_to_break": ["Si52–H80"]}, "outcome": "One saddle was found on the path. Another proposed path has a saddle 0.24 eV lower in r²SCAN+rVV10, but was passed over, as its product was poorer or its other stages higher or not found. The product has a lower form, which a learned potential found and DFT relaxed, and the way to it wasn't calculated. The reaction energy is that form's.", "doubts": ["Some of these results are doubtful; see the notes after them."], "values": [{"quantity": "barrier, from the bound molecule to the highest saddle", "eV": {"r²SCAN+rVV10": 0.13, "HSE06-D3(BJ)": 0.14, "optB88-vdW": 0.1, "rev-vdW-DF2": 0.08}, "agreement": "The slab's 4 methods with dispersion span 0.06 eV, or 46% of r²SCAN+rVV10's value."}, {"quantity": "energy of the highest saddle, from the reactants apart", "eV": {"r²SCAN+rVV10": -0.57, "HSE06-D3(BJ)": -0.49, "optB88-vdW": -0.7, "rev-vdW-DF2": -0.59}, "agreement": "The slab's 4 methods with dispersion agree on the sign, and span 0.21 eV, or 37% of r²SCAN+rVV10's value."}, {"quantity": "reaction energy with all the products on the surface, from the reactants apart", "eV": {"r²SCAN+rVV10": -4.33, "HSE06-D3(BJ)": -4.86, "optB88-vdW": -4.01, "rev-vdW-DF2": -3.88}, "agreement": "The slab's 4 methods with dispersion agree on the sign, and span 0.98 eV, or 23% of r²SCAN+rVV10's value."}], "notes": ["HSE06-D3(BJ)'s values are less sure, since the program warned of the path's start, the saddle and the settled product (gap may close, unstable filling, uneven filling, dispersion reference change)."], "states": [{"state": "the path's start", "is": "a minimum", "energy_eV": -0.7, "lengths_Å": {"H80–O91": 2.29, "O90–Si52": 3.24, "Si52–H80": 1.49}, "bonded_neighbours_Å": {"Si52": "H80 1.49, Si44 2.35, Si43 2.36, Si49 2.40", "H80": "Si52 1.49", "O90": "Ru89 1.71", "O91": "Ru89 1.71"}, "loewdin_charges_e": {"Si52": 0.14, "H80": -0.04, "O90": -0.56, "O91": -0.54, "mean of all atoms": 0.04}, "moments_muB": {"cell": 0.94, "Ru89": 0.24}, "gap_eV": {"r²SCAN+rVV10": 0.0, "HSE06-D3(BJ)": 0.0}, "dipole_e_Å": -0.18}, {"state": "the saddle", "is": "a saddle", "energy_eV": -0.57, "lengths_Å": {"H80–O91": 1.77, "O90–Si52": 2.44, "Si52–H80": 1.54}, "angles_deg": {"Si52–H80–O91": 151, "H80–Si52–O90": 66}, "imaginary_wavenumber_per_cm": 143, "bonded_neighbours_Å": {"Si52": "H80 1.54, Si43 2.36, Si44 2.39, Si49 2.40", "H80": "Si52 1.54", "O90": "Ru89 1.74", "O91": "Ru89 1.72"}, "loewdin_charges_e": {"Si52": 0.19, "H80": 0.01, "O90": -0.58, "O91": -0.53, "mean of all atoms": 0.04}, "moments_muB": {"cell": 0.83, "Ru89": 0.24}, "gap_eV": {"r²SCAN+rVV10": 0.0, "HSE06-D3(BJ)": 0.0}, "dipole_e_Å": -0.13}, {"state": "the path's end", "is": "a minimum", "energy_eV": -2.97, "lengths_Å": {"H80–O91": 0.97, "O90–Si52": 1.66, "Si52–H80": 2.92}, "bonded_neighbours_Å": {"Si52": "O90 1.66, Si43 2.37, Si44 2.38, Si49 2.40", "H80": "O91 0.97", "O90": "Si52 1.66, Ru89 1.90", "O91": "H80 0.97, Ru89 1.89"}, "loewdin_charges_e": {"Si52": 0.56, "H80": 0.4, "O90": -0.74, "O91": -0.65, "mean of all atoms": 0.04}, "moments_muB": {"cell": 0.0, "Ru89": 0.14}, "gap_eV": {"r²SCAN+rVV10": 0.03, "HSE06-D3(BJ)": 0.13}, "dipole_e_Å": 0.05}, {"state": "the settled product", "bonded_neighbours_Å": {"Si52": "O90 1.64, Si43 2.38, Si44 2.39, Si49 2.40", "H80": "O91 0.97", "O90": "Si52 1.64, Ru89 1.96", "O91": "H80 0.97, Ru89 1.88"}, "loewdin_charges_e": {"Si52": 0.58, "H80": 0.41, "O90": -0.74, "O91": -0.68, "mean of all atoms": 0.04}, "gap_eV": {"r²SCAN+rVV10": 0.37, "HSE06-D3(BJ)": 0.7}, "dipole_e_Å": 0.4}], "vibrations_at_its_top": {"method": "r²SCAN+rVV10, harmonic, with imaginary wavenumbers written as negative", "moving_atoms": "H3O4RuSi", "zero_point_energy_less_the_reactants_eV": -0.03, "wavenumbers_per_cm": [3396, 3358, 1735, 1196, 1192, 947, 907, 882, 840, 800, 600, 591, 498, 349, 334, 320, 304, 302, 279, 260, 160, 119, 98, 71, 39, 33, -130]}, "positions_Å": {"the saddle": "Si43 4.02 1.41 13.75; Si44 6.72 4.16 13.69; Si49 3.29 4.94 15.02; Si52 4.95 3.20 14.97; H80 5.82 2.91 16.20; Ru89 4.60 1.51 18.13; O90 3.71 2.37 16.90; O91 6.19 1.95 17.64; O92 4.23 2.09 19.68; O93 4.35 -0.17 17.96", "the settled product": "Si43 4.01 1.42 13.75; Si44 6.76 4.12 13.76; Si49 3.19 5.00 14.99; Si52 4.86 3.29 14.97; H80 6.04 2.37 18.57; N83 8.24 0.01 16.56; Ru89 6.67 1.50 16.50; O90 5.28 2.89 16.51; O91 6.70 1.70 18.36; O92 5.66 0.27 15.87; O93 7.78 2.48 15.61"}, "notes_on_the_results": {"doubts": ["Another proposed path, which might be lower, came to nothing in DFT. It reacted in another way first."]}}, {"sort": "addition of the face's N–H to its oxo ligand", "equation": "N–H* + RuO₄ → N–RuO₃(OH)*", "reacting_bonds": {"where_the_path's_search_began": "at an NH₂ bonded to one Si, with that group's own hydrogen, from a start that also touches an NH₂ bonded to one Si", "bonds_to_form": ["H84–O90", "Ru89–N83"], "bonds_to_break": ["N83–H84"], "pairs_that_the_search_drew_together": ["Ru89–N86"]}, "outcome": "One saddle was found on the path.", "values": [{"quantity": "barrier, from the bound molecule to the highest saddle", "eV": {"r²SCAN+rVV10": 1.01, "HSE06-D3(BJ)": 0.95, "optB88-vdW": 1.06, "rev-vdW-DF2": 1.07}, "agreement": "The slab's 4 methods with dispersion span 0.12 eV, or 12% of r²SCAN+rVV10's value."}, {"quantity": "energy of the highest saddle, from the reactants apart", "eV": {"r²SCAN+rVV10": 0.3, "HSE06-D3(BJ)": 0.32, "optB88-vdW": 0.27, "rev-vdW-DF2": 0.4}, "agreement": "The slab's 4 methods with dispersion agree on the sign, and span 0.13 eV, or 43% of r²SCAN+rVV10's value."}, {"quantity": "reaction energy with all the products on the surface, from the reactants apart", "eV": {"r²SCAN+rVV10": 0.1, "HSE06-D3(BJ)": 0.06, "optB88-vdW": 0.07, "rev-vdW-DF2": 0.23}, "agreement": "The slab's 4 methods with dispersion agree on the sign, and span 0.17 eV, about a value near zero."}], "notes": ["HSE06-D3(BJ)'s values are less sure, since the program warned of the path's start (gap may close, unstable filling)."], "states": [{"state": "the saddle", "is": "a saddle", "energy_eV": 0.3, "lengths_Å": {"H84–O90": 1.12, "Ru89–N83": 2.51, "N83–H84": 1.39, "Ru89–N86": 3.64}, "angles_deg": {"N83–H84–O90": 147, "H84–N83–Ru89": 58}, "imaginary_wavenumber_per_cm": 923, "bonded_neighbours_Å": {"N83": "H85 1.02, Si55 1.70", "H84": "O90 1.12", "N86": "H88 1.01, H87 1.01, Si56 1.72", "Ru89": "O92 1.70, O91 1.72, O93 1.72, O90 1.83", "O90": "H84 1.12, Ru89 1.83"}, "loewdin_charges_e": {"N83": -0.9, "H84": 0.33, "N86": -0.83, "Ru89": 1.82, "O90": -0.61, "mean of all atoms": 0.04}, "moments_muB": {"cell": 1.0, "Ru89": 0.45, "O91": 0.33}, "gap_eV": {"r²SCAN+rVV10": 0.0, "HSE06-D3(BJ)": 0.0}, "dipole_e_Å": -0.3}, {"state": "the path's end", "is": "a minimum", "energy_eV": 0.1, "lengths_Å": {"H84–O90": 0.97, "Ru89–N83": 2.19, "N83–H84": 2.15, "Ru89–N86": 3.63}, "bonded_neighbours_Å": {"N83": "H85 1.01, Si55 1.68, Ru89 2.19", "H84": "O90 0.97", "N86": "H88 1.01, H87 1.01, Si56 1.72", "Ru89": "O92 1.69, O93 1.74, O91 1.75, O90 1.89, N83 2.19", "O90": "H84 0.97, Ru89 1.89"}, "loewdin_charges_e": {"N83": -0.93, "H84": 0.4, "N86": -0.83, "Ru89": 1.8, "O90": -0.65, "mean of all atoms": 0.04}, "moments_muB": {"cell": 1.0, "O91": 0.48, "Ru89": 0.44}, "gap_eV": {"r²SCAN+rVV10": 0.0, "HSE06-D3(BJ)": 0.0}, "dipole_e_Å": -0.28}]}], "other_sorts_that_were_searched": [{"sort": "a reaction in which the face's Si–Si bond parts", "equation": "RuO₄ → Ru* + O* + O* + O* + O*", "outcome": "A proposed pose had this reaction, but DFT found no way to it from the gas."}], "rates": {"about": "Rates are by transition-state theory, from each named method's energies on r²SCAN+rVV10's structures, with a value for each temperature. The spread is the range of the methods' logarithms. rev-vdW-DF2 and optB88-vdW are close kin, so their agreement shows little. Gases are ideal, with their translation, rigid rotation, symmetry number and spin. Calculated vibrations are r²SCAN+rVV10's harmonic ones, of the whole molecule and of the surface's light atoms that it engages. A small imaginary one counts as real, and any under 50 cm⁻¹ is raised to that. Estimated vibrations come from a rule of ours, which turns a gas's rigid motions into soft vibrations and is fitted to calculated ones, so their prefactors are only typical ones. On 919 calculated states, most of them outside that fit, it misses the free energy's thermal part by 12% on average (about 13-fold in a rate at 280 °C), and by far more with bulky ligands, so it's shifted to match a like calculated state where there is one. Every site is taken to cover 0.2 nm², to match the calculated one, to ignore its neighbours and to trap each molecule that strikes it while it's empty. Desorption follows from that by detailed balance. “At once” marks a constant over kT/h, about 10¹³ s⁻¹, where this theory fails and no spread is given. A reaction's rate is how fast an unreacted site is converted for good, if that were its only reaction. A product can fall back until its by-product leaves, or until a further step uses it up, which is assumed to take a second. Only the time that a site spends unreacted is counted, so a rate can exceed that step's. The rate includes the wait for a molecule, so it can't exceed the collisions, and methods that all reach that limit may still differ on the barrier. Tunnelling, other conformers and a weakly bound molecule's free gliding are left out, so the spread isn't the whole error. These are single steps on an ideal face, and not rates of growth.", "celsius": [150, 250, 350, 450], "gas_pressure_Pa": 10, "log10_collisions_with_a_site_per_second": [4.3, 4.3, 4.2, 4.2], "the_whole_molecule": {"vibrations": "calculated", "entropy_of_adsorption_J_per_mol_K_at_250_C_and_1_bar": -127, "desorption": {"log10_prefactor_per_second_at_250_C": 14.7, "arrhenius_activation_energy_eV_at_250_C": {"r²SCAN+rVV10": 0.6, "rev-vdW-DF2": 0.58, "optB88-vdW": 0.7, "HSE06-D3(BJ)": 0.53}, "log10_rate_constant_per_second": {"r²SCAN+rVV10": [7.4, 8.8, 9.7, 10.4], "rev-vdW-DF2": [7.8, 9.1, 10.0, 10.6], "optB88-vdW": [6.3, 7.9, 9.0, 9.7], "HSE06-D3(BJ)": [8.3, 9.5, 10.3, 10.9], "spread": [2.0, 1.6, 1.3, 1.2]}}, "log10_share_of_sites_taken_if_it_did_not_react": {"r²SCAN+rVV10": [-3.1, -4.6, -5.5, -6.2], "rev-vdW-DF2": [-3.5, -4.8, -5.8, -6.4], "optB88-vdW": [-2.0, -3.7, -4.8, -5.5], "HSE06-D3(BJ)": [-4.0, -5.3, -6.1, -6.7], "spread": [2.0, 1.6, 1.3, 1.2]}}, "reactions": [{"equation": "Si–H* + RuO₄ → Si–(RuO₄·H)*", "vibrations": "calculated", "over_its_transition_state_from_the_bound_molecule": {"log10_prefactor_per_second_at_250_C": 12.0, "arrhenius_activation_energy_eV_at_250_C": {"r²SCAN+rVV10": 0.11, "rev-vdW-DF2": 0.06, "optB88-vdW": 0.08, "HSE06-D3(BJ)": 0.12}, "log10_rate_constant_per_second": {"r²SCAN+rVV10": [10.7, 11.0, 11.1, 11.3], "rev-vdW-DF2": [11.3, 11.4, 11.5, 11.6], "optB88-vdW": [11.1, 11.3, 11.4, 11.5], "HSE06-D3(BJ)": [10.6, 10.8, 11.0, 11.2], "spread": [0.7, 0.6, 0.5, 0.4]}}, "log10_reverse_rate_constant_per_second": {"r²SCAN+rVV10": [-28.0, -19.8, -14.2, -10.1], "rev-vdW-DF2": [-22.4, -15.2, -10.4, -6.9], "optB88-vdW": [-22.7, -15.5, -10.6, -7.1], "HSE06-D3(BJ)": [-35.4, -25.8, -19.2, -14.5], "spread": [13.0, 10.6, 8.8, 7.6]}, "log10_chance_that_a_colliding_molecule_reacts_before_it_leaves": {"r²SCAN+rVV10": [0.0, 0.0, 0.0, -0.1], "rev-vdW-DF2": [0.0, 0.0, 0.0, 0.0], "optB88-vdW": [0.0, 0.0, 0.0, 0.0], "HSE06-D3(BJ)": [0.0, 0.0, -0.1, -0.2], "spread": [0.0, 0.0, 0.1, 0.2]}, "log10_rate_per_site_per_second_if_it_were_the_only_reaction": {"r²SCAN+rVV10": [4.3, 4.3, 4.2, 4.1], "rev-vdW-DF2": [4.3, 4.3, 4.2, 4.1], "optB88-vdW": [4.3, 4.3, 4.2, 4.2], "HSE06-D3(BJ)": [4.3, 4.2, 4.1, 4.0], "spread": [0.0, 0.1, 0.1, 0.2]}}, {"equation": "N–H* + RuO₄ → N–RuO₃(OH)*", "note": "By r²SCAN+rVV10 at 150 °C its product mostly falls back, so its rate rests on the assumed further step, and would be higher if that is quicker.", "vibrations": "calculated and estimated", "over_its_transition_state_from_the_bound_molecule": {"log10_prefactor_per_second_at_250_C": 12.0, "log10_rate_constant_per_second": {"r²SCAN+rVV10": [0.9, 3.0, 4.5, 5.5], "rev-vdW-DF2": [0.1, 2.4, 3.9, 5.1], "optB88-vdW": [0.2, 2.5, 4.0, 5.1], "HSE06-D3(BJ)": [1.6, 3.6, 4.9, 5.9], "spread": [1.5, 1.2, 1.0, 0.8]}}, "log10_rate_per_site_per_second_if_it_were_the_only_reaction": {"r²SCAN+rVV10": [-16.9, -16.2, -15.7, -15.4], "rev-vdW-DF2": [-18.4, -17.5, -16.8, -16.3], "optB88-vdW": [-16.6, -15.9, -15.5, -15.2], "HSE06-D3(BJ)": [-16.4, -15.8, -15.4, -15.1], "spread": [2.0, 1.7, 1.4, 1.2]}}]}, "notes_on_the_results": {"doubts": ["In r²SCAN+rVV10 both the bound molecule and the face have gained spin, so an electron has probably moved between them, and the binding includes that.", "The search for poses also met a reacted state (RuO₄ → Ru* + O* + O* + O* + O*) at about -8.2 eV in r²SCAN+rVV10, below the bound molecule and every product on the surface that is given. No path to it is given, so the molecule may be held more firmly than these values and rates suggest.", "D3's coefficients for Ru switch near these structures, by a step of about 0.11 eV for each such atom, so HSE06-D3(BJ)'s values are less sure."]}, "run_times": ["placing of the adsorbate's starts, by geometry alone: 3 s on 4 vCPUs (AMD EPYC).", "relaxations with a learned potential, and not DFT, 2 runs (93 atoms): 2 to 23 s each on one shared H100.", "anneals by molecular dynamics, and relaxations with a learned potential, and not DFT, 4 runs (93 atoms): 41 to 64 s each on one shared H100.", "search for poses with the learned potential PET-MAD-S 1.6.0 and D3 (93 atoms): 1,107 s on 16 vCPUs (AMD EPYC).", "r²SCAN+rVV10 relaxation, with the learned potential PET-MAD choosing the steps, 17 runs (88 to 93 atoms): 36 to 637 s each on 16 vCPUs (AMD EPYC, Intel Xeon).", "r²SCAN+rVV10 single point, with a search for lower electronic states, 19 runs (88 to 93 atoms): 126 to 1,419 s each on 16 vCPUs (AMD EPYC, Intel Xeon).", "r²SCAN+rVV10 relaxation of a molecule in the DFT code, with the learned potential PET-MAD choosing the steps (5 atoms): 27 s on 8 vCPUs (AMD EPYC).", "r²SCAN+rVV10 single point of a molecule in the DFT code, with a search for lower electronic states (5 atoms): 35 s on 8 vCPUs (AMD EPYC).", "search for the step's paths with the learned potential PET-MAD and D3(BJ), 2 runs (93 atoms): 3,114 to 4,571 s each on 16 vCPUs (AMD EPYC).", "first guesses at the step's saddles with the learned potential PET-MAD and D3(BJ), 2 runs (93 atoms): 352 to 378 s each on 16 vCPUs (AMD EPYC).", "searches for saddles and their ends with a learned potential, and not DFT, 6 runs (93 atoms): 25 to 583 s each on one shared H100.", "turning groups about their bonds, with no energies, 2 runs: 3 to 4 s each on 4 vCPUs (AMD EPYC).", "checks of the proposed structures with the learned potential PET-MAD and D3(BJ), 2 runs (93 atoms): 181 to 264 s each on 8 vCPUs (AMD EPYC).", "r²SCAN+rVV10 search for saddles and their ends in the DFT code, with the learned potential PET-MAD choosing the steps, 5 runs (93 atoms): 1,411 to 10,948 s each on 32 vCPUs (AMD EPYC, Intel Xeon).", "rev-vdW-DF2 single point, with a search for lower electronic states, 3 runs (88 to 93 atoms): 49 to 317 s each on 16 vCPUs (AMD EPYC, Intel Xeon).", "optB88-vdW single point, with a search for lower electronic states, 3 runs (88 to 93 atoms): 55 to 211 s each on 16 vCPUs (AMD EPYC, Intel Xeon).", "HSE06-D3(BJ) single point, with a search for lower electronic states, 3 runs (88 to 93 atoms): 340 to 991 s each on 16 vCPUs (AMD EPYC).", "rev-vdW-DF2 single point of a molecule in the DFT code, with a search for lower electronic states (5 atoms): 14 s on 8 vCPUs (AMD EPYC).", "optB88-vdW single point of a molecule in the DFT code, with a search for lower electronic states (5 atoms): 13 s on 8 vCPUs (AMD EPYC).", "HSE06-D3(BJ) single point of a molecule in the DFT code, with a search for lower electronic states (5 atoms): 16 s on 8 vCPUs (AMD EPYC).", "rev-vdW-DF2 single points on 3 structures in the DFT code, with a search for lower electronic states, 2 runs (93 atoms): 616 to 995 s each on 16 vCPUs (AMD EPYC, Intel Xeon).", "optB88-vdW single points on 3 structures in the DFT code, with a search for lower electronic states, 2 runs (93 atoms): 641 to 883 s each on 16 vCPUs (AMD EPYC, Intel Xeon).", "HSE06-D3(BJ) single points on 3 structures in the DFT code, with a search for lower electronic states, 2 runs (93 atoms): 2,032 to 3,587 s each on 16 vCPUs (AMD EPYC, Intel Xeon).", "r²SCAN+rVV10 force constants by finite differences in the DFT code, 6 runs (88 to 93 atoms): 140 to 3,813 s each on 16 vCPUs (AMD EPYC, Intel Xeon).", "r²SCAN+rVV10 force constants by finite differences in the DFT code (5 atoms): 96 s on 8 vCPUs (AMD EPYC)."]}